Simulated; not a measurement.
{"reaction": "VO(OMe)3 → VO(OMe)2 + OMe", "what": "Loss of OMe from trimethoxooxovanadium as a radical, in the gas", "ligands": {"OMe": "methoxo"}, "about": "Each species is calculated as one uncharged molecule in vacuum, in its lowest form found, whatever its form in a real solid, liquid or vapour. Molecules are chosen to fill series, and some have never been made.", "series": ["Loss of OMe from MO(OMe)3 as a radical, in the gas", "Loss of X from V(O)X3 as a radical, in the gas"], "method": {"program": "Our DFT code, in Gaussian basis sets, with all electrons and scalar relativity (X2C).", "structures": "Shapes, conformers and spins were searched with the learned potential OrbMol-v2. The lowest few of each spin were then relaxed in PBE0-D3(BJ), which also gave the harmonic vibrations. That used x2c-TZVPPall on C and H, and the energies' basis on other atoms.", "energies": "Single points on those structures, each with a search for lower electronic states, in x2c-TZVPPall (quadruple zeta from K on) with added diffuse functions, and with no counterpoise correction. Open shells are unrestricted, and so is a singlet where that lowers it. Each species has the spin that is lowest in ωB97M-V, which is the main method. ωB97M(2) is a double hybrid. Its second-order term can fail badly for a partly filled d shell, above all in the first row.", "CCSD(T)": "On restricted Hartree–Fock orbitals, in x2c-TZVPPall, plus MP2's change on going to x2c-QZVPPall with added diffuse functions. Hf to Hg instead have cc-pwCVTZ-PP and cc-pwCVQZ-PP, with core potentials. The valence is correlated, with any shells just under it, and the rest is frozen. It isn't extrapolated to a complete basis.", "ωB97M-V in PySCF": "A repeat in a second code, PySCF, on the same structures, in def2-TZVPPD, which has core potentials beyond Kr and otherwise no relativity.", "thermal_terms": "An ideal gas at 1 bar, of rigid rotors with PBE0-D3(BJ)'s unscaled harmonic vibrations. The entropy of modes under about 100 cm⁻¹ is damped by Grimme's formula. Only one conformer counts, so entropies and free energies of floppy molecules are rough. All the methods share these terms, and the spin–orbit shift.", "charges_and_bond_orders": "Intrinsic charges and spin populations come from our DFT code's own form of intrinsic atomic orbitals, and bond orders are Wiberg–Mayer indices in similar orbitals.", "spin_orbit_coupling": "Only degenerate radicals' first-order lowering is counted, from their PBE0 orbitals, or for a free atom from our DFT code's built-in PBE atom."}, "check_against_measurements": "This reaction counts as unchecked, as the check had too few cases like it. On 30 measured transition metals' bond enthalpies (nearly all to F, Cl or methyl, and none of them to Zr or Hf), ωB97M-V is off by a mean of 18 kJ/mol (4.8%), and passes the marks that were set beforehand.", "check_of_the_search": "Of 139 random reactions that were searched again, with 2.5 times the effort and other random starts, 0 of 263 species and 2 of 32 saddles came out over 4 kJ/mol lower. The largest fall in a barrier was 41 kJ/mol (13%). The reaction enthalpies moved by a mean of 0.1 kJ/mol (0.04%). That leaves out 1 whose repeat hadn't ended.", "doubts": ["Some of these results are doubtful; see the notes after them."], "products_less_reactants": {"enthalpy_at_298_K_kJ_per_mol": {"ωB97M-V": 330.9, "PBE0-D3(BJ)": 334.7, "r²SCAN-D4": 369.2, "ωB97M(2)": 377.1, "CCSD(T)": 369.5, "ωB97M-V in PySCF": 325.0}, "agreement": "The 6 values agree on its sign. They span 52 kJ/mol, or 16% of ωB97M-V's.", "its_parts_kJ_per_mol": {"ωB97M-V electronic energy": 346.1, "spin–orbit shift": -0.8, "PBE0-D3(BJ) zero-point energy": -17.4, "heating to 298 K": 2.9}, "PBE0-D3(BJ)_entropy_at_298_K_J_per_mol_K": 183, "ωB97M-V_Gibbs_energy_at_1_bar_kJ_per_mol": {"298 K": 276, "500 K": 238, "700 K": 200}, "D3(BJ)_dispersion's_part_of_PBE0's_value_kJ_per_mol": 9.2}, "the_broken_bond_in_PBE0-D3(BJ)": {"ligand": "OMe", "distances_Å": {"V–O": 1.755}, "bond_order": 0.93, "relaxed_force_constant_N_per_m": 413, "ligand's_intrinsic_charge_e": -0.33, "ligand's_Bader_charge_e": -0.5, "electronic_energy_to_part_the_unrelaxed_fragments_kJ_per_mol": 383, "their_relaxation_afterwards_kJ_per_mol": {"the rest": -28, "the ligand": -5}}, "ceilings_on_the_rate": {"method": "A rough ceiling, as no path was searched: the equilibrium constant, times the rate at which the two products would rejoin if every collision of hard spheres 5 Å across did so, and at most kT/h. A barrier to rejoining, a change of spin or the need to line up makes the real rate lower, perhaps by powers of ten. It's the forward rate alone, in the high-pressure limit, so a small molecule at a reactor's pressure can be far slower, and a surface far faster. The rates aren't checked against measurements, and an error of 10 kJ/mol changes one 8-fold at 300 °C. The methods share their entropies, whose error can be tenfold too, and isn't in the spread.", "200 °C": {"log10_of_the_rate_per_s": {"ωB97M-V": -16.9, "PBE0-D3(BJ)": -17.4, "r²SCAN-D4": -21.2, "ωB97M(2)": -22.1, "CCSD(T)": -21.2}, "spread_across_methods_in_powers_of_ten": 5.1, "in_ωB97M-V": {"set_by": "the products' parting", "ΔH_kJ_per_mol": 330, "log10_of_the_prefactor_of_exp(−ΔH/RT)_per_s": 19.5}}, "300 °C": {"log10_of_the_rate_per_s": {"ωB97M-V": -10.6, "PBE0-D3(BJ)": -10.9, "r²SCAN-D4": -14.1, "ωB97M(2)": -14.8, "CCSD(T)": -14.1}, "spread_across_methods_in_powers_of_ten": 4.2, "in_ωB97M-V": {"set_by": "the products' parting", "ΔH_kJ_per_mol": 329, "log10_of_the_prefactor_of_exp(−ΔH/RT)_per_s": 19.4}}, "400 °C": {"log10_of_the_rate_per_s": {"ωB97M-V": -6.1, "PBE0-D3(BJ)": -6.4, "r²SCAN-D4": -9.1, "ωB97M(2)": -9.7, "CCSD(T)": -9.1}, "spread_across_methods_in_powers_of_ten": 3.6, "in_ωB97M-V": {"set_by": "the products' parting", "ΔH_kJ_per_mol": 328, "log10_of_the_prefactor_of_exp(−ΔH/RT)_per_s": 19.3}}}, "species": [{"species": "VO(OMe)3", "name": "trimethoxooxovanadium", "formula": "C3H9O4V", "spin": "singlet", "starts_relaxed": {"by the learned potential": 32, "by DFT, until clearly higher": 2}, "in_PBE0-D3(BJ)": {"bonds_to_the_centre": [{"ligand": "O", "count": 1, "distances_Å": {"V–O": 1.563}, "bond_order": 2.02, "relaxed_force_constant_N_per_m": 866, "ligand's_intrinsic_charge_e": -0.52}, {"ligand": "OMe", "count": 3, "distances_Å": {"V–O": 1.755}, "bond_order": 0.93, "relaxed_force_constant_N_per_m": 413, "ligand's_intrinsic_charge_e": -0.33}], "angles_degrees": {"O–V–O": [108, 109, 110]}, "centre's_charge_e": {"intrinsic": 1.5, "Bader": 2.28}, "dipole_moment_D": 0.5, "highest_filled_level_eV": -7.92, "orbital_gap_eV": 6.22, "zero_point_energy_kJ_per_mol": 340.2, "entropy_at_298_K_J_per_mol_K": 445, "strongest_harmonic_infrared_bands_[cm⁻¹,km/mol]": [[694, 359], [1106, 145], [1143, 882], [1185, 253], [3018, 224]], "atoms_Å": "V 0.000 0.000 0.000; O 1.489 0.472 -0.053; C 0.857 -2.169 1.734; O -0.087 -1.436 1.004; H 1.866 -1.773 1.589; H 0.608 -2.129 2.798; H 0.835 -3.214 1.411; C -0.674 2.539 1.242; O -0.971 1.287 0.691; H -1.295 3.300 0.764; H -0.896 2.531 2.313; H 0.380 2.797 1.100; C 0.098 -0.378 -2.880; O -0.534 -0.361 -1.631; H 1.106 0.043 -2.822; H -0.492 0.205 -3.592; H 0.165 -1.407 -3.244"}}, {"species": "VO(OMe)2", "name": "dimethoxooxovanadium", "formula": "C2H6O3V", "spin": "doublet", "⟨S²⟩_in_ωB97M-V": 0.758, "starts_relaxed": {"by the learned potential": 32, "by DFT, until clearly higher": 1}, "in_PBE0-D3(BJ)": {"bonds_to_the_centre": [{"ligand": "O", "count": 1, "distances_Å": {"V–O": 1.575}, "bond_order": 2.0, "relaxed_force_constant_N_per_m": 827, "ligand's_intrinsic_charge_e": -0.59}, {"ligand": "OMe", "count": 2, "distances_Å": {"V–O": 1.762}, "bond_order": 0.92, "relaxed_force_constant_N_per_m": 399, "ligand's_intrinsic_charge_e": -0.39}], "angles_degrees": {"O–V–O": [119, 122]}, "centre's_charge_e": {"intrinsic": 1.36, "Bader": 1.98}, "centre's_intrinsic_spin_population": 1.13, "dipole_moment_D": 1.6, "highest_filled_level_eV": -6.81, "orbital_gap_eV": 4.78, "zero_point_energy_kJ_per_mol": 227.4, "entropy_at_298_K_J_per_mol_K": 395, "strongest_harmonic_infrared_bands_[cm⁻¹,km/mol]": [[681, 134], [1084, 271], [1173, 276], [1189, 515], [3020, 153]], "atoms_Å": "V 0.000 0.000 0.000; O -0.568 1.333 -0.619; C 2.924 0.601 0.391; O 1.714 -0.096 0.397; H 3.308 0.675 1.412; H 3.657 0.056 -0.212; H 2.808 1.608 -0.018; C -2.424 -1.779 0.171; O -1.100 -1.348 0.281; H -2.806 -2.044 1.160; H -3.065 -1.005 -0.260; H -2.467 -2.668 -0.463"}}, {"species": "OMe", "name": "methoxyl radical", "formula": "CH3O", "smiles": "C[O]", "spin": "doublet", "⟨S²⟩_in_ωB97M-V": 0.754}], "notes_on_the_results": {"doubts": ["ωB97M-V's reaction energy is 39 kJ/mol below CCSD(T)'s 385 (both electronic), so the main value is unsure."]}, "run_times": ["search over shapes, conformers and spins, with the learned potential OrbMol-v2, 3 runs (5 to 17 atoms): 16 to 112 s each on 4 vCPUs (AMD EPYC).", "PBE0-D3(BJ) relaxations and vibrations, in our DFT code (17 atoms): 183 s on 8 vCPUs (AMD EPYC).", "single points in four functionals, with PBE0's charges and bond orders, in our DFT code (17 atoms): 126 s on 8 vCPUs (AMD EPYC).", "PBE0-D3(BJ) relaxations and vibrations, in our DFT code, 2 runs (5 to 12 atoms): 26 to 369 s each on 4 vCPUs (AMD EPYC).", "single points in four functionals, with PBE0's charges and bond orders, in our DFT code, 2 runs (5 to 12 atoms): 17 to 203 s each on 4 vCPUs (AMD EPYC).", "CCSD(T) in a triple-zeta basis, and MP2 in a quadruple-zeta one, in our DFT code, 2 runs (12 to 17 atoms): 373 to 657 s each on 16 vCPUs (AMD EPYC).", "CCSD(T) in a triple-zeta basis, and MP2 in a quadruple-zeta one, in our DFT code (5 atoms): 16 s on 4 vCPUs (AMD EPYC).", "PBE0-D3(BJ) single points of the two unrelaxed fragments, in our DFT code (12 atoms): 15 s on 4 vCPUs (AMD EPYC)."]}